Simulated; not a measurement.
{"formula": "Mg2Sc3TiS8", "space_group": "R-3m", "property": "magnetic ordering temperature, exchange couplings and magnons", "method": {"name": "r²SCAN fit to collinear orders' energies, with a classical Monte Carlo", "program": "The DFT code and UppASD 6.0.2", "known_error": "On insulators in our tests, it came within a quarter of the measured ordering temperature for 8 of 17, and was mostly too high."}, "notes": ["These values belong to the calculated collinear order, which may well not be the real one, and another order would have others.", "The couplings are from the energies of collinear orders, with the relaxed crystal held. 6 runs were made, in cells of up to 28 atoms. The k-meshes have 32 to 36 points.", "The Curie–Weiss temperature is much rougher than an ordering temperature, and can have the wrong sign where couplings compete.", "A coupling's neighbours are the number of such pairs that an atom of its first site has, on average.", "With the same couplings, quantum spins S would have mean-field and Curie–Weiss temperatures (S + 1)/S times as large as these classical ones.", "The remaining notes are on the crystal's structure and ground state.", "r²SCAN can choose the wrong magnetic order, or give one to a crystal that really has none."], "caution": "Some of these results are doubtful; see the notes after them.", "structure": {"cell": {"a": 7.519, "c": 18.199}, "sites": [["Mg", "6c", 0, 0, 0.3752], ["Sc", "9d", 0.5, 0, 0.5], ["Ti", "3a", 0, 0, 0], ["S", "6c", 0, 0, 0.242], ["S", "18h", 0.1547, 0.8453, 0.0833]], "relaxed_in": "r²SCAN", "starting_structure": "a calculated one from the Materials Project"}, "values": {"curie_temperature_K": null, "mean_field_temperature_K": null, "curie_weiss_temperature_K": 9.4, "model_keeps_the_order": null, "magnon_bandwidth_meV": null, "mean_spins_with_what_they_induce_μB": {"Ti": 1.0}, "chief_couplings": [{"pair": "Ti–Ti", "distance_Å": 7.46, "neighbours": 6, "J_meV": 0.71}, {"pair": "Ti–Ti", "distance_Å": 7.52, "neighbours": 6, "J_meV": -0.31}]}, "ground_state": {"method": "r²SCAN", "program": "dft", "energy_above_hull_meV_per_atom": 23, "magnetic_order": "ferromagnetic", "kind_of_order_is_decided_in_this_method": false}, "notes_on_the_results": {"notes": ["They are fitted to E = −Σ J e·e over pairs of unit vectors, so a positive J favours parallel spins. There are 2 couplings, out to 7.5 Å, which take in those of longer bonds. The fit misses the energies by 0.16 meV per spin, where those energies span 4.3 meV per spin. So large a misfit could hide weak couplings that matter, so the results are rough.", "All of one atom's couplings add up to: Ti +2.43 meV.", "Cooled in UppASD, the model ends in a spiral or canted state, 0.07 meV per spin below this order. That gain is 5.8% of the cooled state's energy. In that state the Ti–Ti pairs at 7.46 Å that are parallel in this order have a mean cosine of +0.75, and the Ti–Ti pairs at 7.52 Å that are parallel in this order have a mean cosine of +0.34. The gain is under twice what the fit misses its own energies by, so it doesn't show which state is really lower.", "In a classical Monte Carlo (UppASD) the cooled state orders at 3.6 K, against 9.9 K in mean field. Since that state isn't the collinear order that was calculated, neither of its temperatures is given as a value. In one direction the order has next to no stiffness, so the Monte Carlo's figure depends much on the shape of the sample that was simulated, and isn't given as a value.", "The remaining notes are on the crystal's structure and ground state.", "The magnetic order is undecided, since the lowest states are too close to rank with confidence.", "The gap depends on the order: in r²SCAN and on the same k-points, another state, with opposed spins and no net moment, has a gap that is 0.11 eV wider.", "Calculated moments can open a gap as narrow as this crystal's in one that is really a metal, as r²SCAN's do in TaSe₂, though a real gap may also be wider."]}, "run_times": {"this_property": ["r²SCAN single point, 6 runs (28 atoms, spin-polarised): from 11 s (32 k-points) to 27 s (36 k-points) on 16 vCPUs, summing to 1.9 min.", "UppASD, classical Heisenberg Monte Carlo temperature scan with the model's ground state (1 spin and 6 couplings per cell, supercells of some thousands of spins): 63 s on 16 vCPUs (AMD EPYC).", "Together these used 48 vCPU-minutes."]}}